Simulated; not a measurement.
{"material": "amorphous SiO₂/largely crystalline HfO₂ with an oxide layer of 50% Rb and 50% Zr", "family": "dipole layers between amorphous silica and largely crystalline hafnia", "design": {"dopant": "Rb", "codopant": "Zr", "share": 50}, "added_cations_1e14_per_cm2": {"Rb": 3.63, "Zr": 3.63}, "method": "Learned potentials made this structure. NEP89 quenched the two films, and PET-MAD relaxed them, and then, with every mass set to 25 u, melted the middle of the stack at 5000 K, held it at 3200 K for 4.5 ps, cooled it to 1400 K in 9 ps and then to 100 K, and relaxed it. r²SCAN at 500 eV (PAW, Γ point, dipole correction) then relaxed it for up to 12 steps, towards 0.12 eV/Å. Atoms tagged 0 stayed where the potentials put them, and those tagged 2 moved as one body. The undoped stacks' and crystalline oxides' values were calculated beforehand in the DFT code, with the same PAW files. A threshold shift is the vacuum step of a blank, which is the same stack with a layer of HfO₂, less this stack's.", "check_against_measurements": "This method missed its check: for six elements, differences between mean shifts were 0.32 V off, where 0.25 was allowed and predicting no change gives 0.44. That supports a large change's direction, and not its size. The other quantities are unchecked. No measured shift was compared for Rb. No measured shift was compared for Zr.", "limits": "There is no silicon channel, gate metal or fixed charge, and the layer was put at the interface by hand. The potentials have no explicit long-range electrostatics. PET-MAD's energies favour large dipoles more than r²SCAN's do, so it probably exaggerates differences between layers. The slab's free faces can set its gap. The melt's height is fixed by an assumed volume for each oxide, which the added thickness mostly repeats.", "note": "This is one small glass. Its step scatters from glass to glass by 0.6 to 1.2 V, depending on the layer, so only the mean of many is a prediction. A state's shares are as the DFT code divides it among the atoms, and another division would give other shares.", "zero_of_the_shifts": "The blank only adds HfO₂ to HfO₂, which should shift nothing, yet its vacuum step lies 0.26 ± 0.05 V from that of the stack with no layer, for an unknown cause. So the zero of these shifts is unsure by about that much, and those from the blank were mostly more negative than the measured ones.", "threshold_shift_of_all_cells_V": {"mean": -1.13, "standard_error": 0.084, "cells": 127, "mean_from_the_stack_with_no_layer": -0.869}, "r2SCAN": {"vacuum_step_hafnia_less_silica_eV": 0.075, "slab_gap_eV": 3.635, "highest_filled_state_shares": {"O": 0.95, "Si": 0.0, "Hf": 0.05, "Rb": 0.0, "Zr": 0.0}, "lowest_empty_state_shares": {"O": 0.59, "Si": 0.38, "Hf": 0.0, "Rb": 0.03, "Zr": 0.0}, "threshold_shift_V": -1.304, "largest_force_left_eV_per_angstrom": 0.772, "dopants": {"Rb": {"effective_coordination_number": 7.36, "oxygen_bond_angstrom": 3.054, "share_of_its_oxygens_on_Si": 0.64, "share_of_its_oxygens_on_Hf": 0.43}, "Zr": {"effective_coordination_number": 5.12, "oxygen_bond_angstrom": 2.087, "share_of_its_oxygens_on_Si": 0.24, "share_of_its_oxygens_on_Hf": 0.65}}, "Si_O_Si_bridges": 44, "oxygens_on_one_Si": 8, "O_O_bonds": 0}, "structure_from_the_learned_potentials": {"cell_angstrom": [10.5, 10.5, 29.0], "elements": "O Si O O Si Si O O O O O Si O Si O Si O O Si O O O O Si Si O Si O Si O Si O O O Si Si O O Si O O O Si O Si O Si Si Si O O O Si Si O O O Si O O O O O O O Si O O O O O O O O O Hf Hf O O O O O O O O Hf O O O O O O O Hf O O O O O O Hf Hf O O O O Hf O Hf Hf O O O Hf Hf O O O O Hf O O O Hf O Hf O O O Hf Hf Hf O Hf O Hf O Hf Hf Hf Hf O O Hf O O O O O Rb Zr Rb O Zr Rb O O O Zr Zr Rb O", "tags": "100000110010011000101101101111001010101110010001001100001110001000001010212211122222122112221212211112211111122111121221112122222222221111221111111111111111111111", "positions_angstrom": [[8.415, 9.38, 9.507], [5.124, 1.172, 6.095], [5.323, 3.706, 8.433], [8.865, 1.651, 5.798], [7.66, 2.62, 6.317], [10.136, 1.412, 6.768], [6.793, 1.126, 12.744], [3.791, 0.734, 10.119], [8.237, 4.099, 6.065], [4.528, 6.225, 8.439], [7.722, 8.265, 11.802], [8.641, 9.618, 7.925], [7.549, 8.554, 5.074], [3.284, 2.495, 12.848], [2.503, 3.766, 12.21], [0.167, 6.698, 8.459], [8.772, 8.165, 7.223], [3.753, 8.69, 8.9], [3.012, 10.068, 9.262], [9.89, 0.076, 7.647], [7.098, 6.444, 13.671], [4.682, 2.318, 12.089], [0.75, 8.021, 7.663], [0.172, 6.549, 11.492], [3.081, 0.171, 11.545], [2.434, 0.303, 7.959], [7.133, 8.889, 10.433], [9.239, 8.086, 14.039], [2.027, 4.122, 10.727], [3.307, 4.515, 9.85], [5.025, 7.752, 8.484], [9.002, 6.321, 5.255], [6.168, 1.964, 10.19], [10.246, 2.674, 7.797], [6.966, 1.992, 14.116], [6.013, 2.256, 8.63], [7.151, 3.578, 13.763], [3.163, 4.462, 7.036], [10.332, 2.71, 9.407], [0.831, 5.144, 10.994], [6.248, 10.143, 10.74], [3.552, 1.296, 5.715], [1.809, 5.321, 6.734], [0.973, 7.326, 12.632], [9.44, 5.14, 6.283], [1.423, 5.681, 8.287], [2.34, 0.419, 6.349], [8.307, 7.284, 12.993], [8.935, 7.883, 5.615], [7.305, 10.165, 7.201], [2.081, 9.712, 10.618], [8.086, 9.14, 19.517], [4.047, 4.688, 8.428], [1.264, 8.144, 6.114], [5.156, 1.198, 7.733], [0.493, 4.634, 6.013], [6.239, 7.816, 9.574], [5.644, 0.986, 11.536], [9.195, 2.534, 10.402], [9.471, 5.82, 7.761], [0.996, 1.225, 5.944], [10.416, 8.448, 5.21], [9.197, 6.187, 12.12], [2.024, 6.709, 5.867], [6.22, 2.295, 5.605], [6.49, 9.203, 6.152], [7.465, 2.416, 7.921], [5.609, 8.139, 7.008], [10.393, 7.186, 9.972], [2.268, 9.375, 5.827], [1.345, 2.888, 9.864], [5.518, 10.246, 5.418], [4.415, 5.026, 23.876], [2.752, 2.769, 19.258], [6.899, 10.274, 22.109], [8.374, 3.275, 23.496], [8.888, 7.224, 19.992], [3.164, 8.065, 19.426], [1.738, 6.405, 17.83], [1.649, 3.272, 22.11], [4.417, 8.524, 23.873], [6.896, 3.276, 22.113], [9.622, 3.283, 21.908], [4.417, 1.525, 23.873], [3.642, 5.212, 19.38], [5.784, 5.026, 22.403], [4.374, 10.277, 21.916], [8.225, 3.85, 16.4], [4.801, 7.087, 17.501], [1.649, 6.772, 22.112], [1.975, 1.52, 23.923], [9.669, 1.527, 23.862], [0.585, 4.816, 20.329], [0.536, 5.022, 22.395], [0.93, 8.677, 16.437], [7.229, 8.526, 23.924], [1.974, 5.019, 23.925], [7.612, 10.372, 17.26], [5.612, 1.507, 20.303], [8.139, 2.009, 18.899], [1.441, 1.468, 18.221], [0.539, 8.521, 22.393], [4.371, 6.777, 21.918], [5.848, 4.994, 20.318], [0.213, 8.19, 20.14], [2.897, 1.416, 16.858], [8.495, 1.692, 16.77], [3.283, 2.68, 14.405], [1.861, 4.606, 18.814], [0.539, 1.521, 22.392], [7.23, 1.524, 23.923], [10.34, 1.248, 17.006], [5.315, 3.064, 17.893], [1.275, 8.29, 18.417], [9.551, 3.315, 19.806], [1.975, 8.523, 23.924], [4.977, 4.862, 15.582], [6.898, 6.774, 22.114], [1.652, 10.272, 22.107], [4.19, 2.781, 16.242], [7.715, 6.487, 16.385], [8.816, 5.259, 19.279], [9.668, 5.027, 23.869], [4.718, 3.378, 19.701], [9.669, 8.523, 23.864], [8.375, 6.773, 23.497], [4.369, 3.28, 21.918], [9.622, 6.776, 21.908], [7.227, 5.024, 23.926], [3.12, 3.271, 23.502], [8.375, 10.273, 23.494], [5.786, 1.524, 22.402], [9.625, 10.275, 21.908], [3.122, 10.271, 23.5], [2.049, 10.213, 18.902], [3.487, 6.038, 16.455], [6.98, 7.059, 18.963], [6.99, 0.3, 19.261], [3.121, 6.771, 23.502], [5.787, 8.525, 22.401], [3.943, 9.852, 19.823], [8.383, 1.48, 14.777], [2.735, 4.203, 16.849], [4.972, 6.776, 19.541], [5.482, 8.611, 20.381], [2.673, 7.034, 15.018], [5.249, 10.219, 18.409], [4.419, 10.336, 12.366], [2.232, 1.238, 12.422], [6.986, 4.507, 11.129], [7.618, 8.21, 17.522], [4.142, 9.719, 15.433], [0.339, 1.813, 20.065], [6.876, 5.045, 15.108], [0.56, 3.248, 14.648], [10.445, 5.833, 15.589], [5.846, 1.861, 15.296], [9.491, 7.477, 17.982], [9.338, 5.382, 17.207], [0.672, 7.49, 14.809], [9.521, 0.207, 12.23], [0.089, 3.718, 18.002]]}, "structure_after_r2SCAN": {"cell_angstrom": [10.5, 10.5, 29.0], "elements": "O Si O O Si Si O O O O O Si O Si O Si O O Si O O O O Si Si O Si O Si O Si O O O Si Si O O Si O O O Si O Si O Si Si Si O O O Si Si O O O Si O O O O O O O Si O O O O O O O O O Hf Hf O O O O O O O O Hf O O O O O O O Hf O O O O O O Hf Hf O O O O Hf O Hf Hf O O O Hf Hf O O O O Hf O O O Hf O Hf O O O Hf Hf Hf O Hf O Hf O Hf Hf Hf Hf O O Hf O O O O O Rb Zr Rb O Zr Rb O O O Zr Zr Rb O", "tags": "100000110010011000101101101111001010101110010001001100001110001000001010212211122222122112221212211112211111122111121221112122222222221111221111111111111111111111", "positions_angstrom": [[8.38, 9.43, 9.503], [5.124, 1.172, 6.095], [5.323, 3.706, 8.433], [8.865, 1.651, 5.798], [7.66, 2.62, 6.317], [10.136, 1.412, 6.768], [6.668, 1.019, 12.669], [3.75, 0.688, 10.119], [8.237, 4.099, 6.065], [4.528, 6.225, 8.439], [7.713, 8.297, 11.758], [8.641, 9.618, 7.925], [7.549, 8.554, 5.074], [3.177, 2.401, 12.759], [2.445, 3.741, 12.223], [0.167, 6.698, 8.459], [8.772, 8.165, 7.223], [3.753, 8.69, 8.9], [2.983, 10.04, 9.244], [9.89, 0.076, 7.647], [7.05, 6.374, 13.462], [4.566, 2.244, 11.989], [0.75, 8.021, 7.663], [0.194, 6.73, 11.484], [2.978, 0.087, 11.512], [2.434, 0.303, 7.959], [7.095, 8.895, 10.403], [9.121, 8.113, 14.022], [2.04, 4.221, 10.754], [3.337, 4.501, 9.86], [5.025, 7.752, 8.484], [9.002, 6.321, 5.255], [6.151, 1.926, 10.171], [10.246, 2.674, 7.797], [6.921, 2.011, 13.936], [6.013, 2.256, 8.63], [7.088, 3.562, 13.463], [3.163, 4.462, 7.036], [10.276, 2.796, 9.406], [1.015, 5.396, 11.06], [6.091, 10.07, 10.654], [3.552, 1.296, 5.715], [1.809, 5.321, 6.734], [0.898, 7.662, 12.57], [9.44, 5.14, 6.283], [1.423, 5.681, 8.287], [2.34, 0.419, 6.349], [8.27, 7.287, 12.942], [8.935, 7.883, 5.615], [7.305, 10.165, 7.201], [2.004, 9.661, 10.536], [7.862, 9.151, 19.291], [4.047, 4.688, 8.428], [1.264, 8.144, 6.114], [5.156, 1.198, 7.733], [0.493, 4.634, 6.013], [6.262, 7.781, 9.536], [5.535, 0.928, 11.461], [9.123, 2.613, 10.383], [9.471, 5.82, 7.761], [0.996, 1.225, 5.944], [10.416, 8.448, 5.21], [9.255, 6.245, 12.097], [2.024, 6.709, 5.867], [6.22, 2.295, 5.605], [6.49, 9.203, 6.152], [7.465, 2.416, 7.921], [5.609, 8.139, 7.008], [10.342, 7.245, 9.933], [2.268, 9.375, 5.827], [1.265, 3.051, 9.879], [5.518, 10.246, 5.418], [4.243, 5.114, 23.62], [2.588, 2.965, 19.072], [6.728, 10.363, 21.853], [8.202, 3.364, 23.24], [8.749, 7.31, 19.706], [3.108, 8.197, 19.107], [1.604, 6.561, 17.595], [1.478, 3.36, 21.854], [4.245, 8.612, 23.617], [6.725, 3.364, 21.857], [9.45, 3.372, 21.652], [4.246, 1.613, 23.617], [3.666, 5.339, 18.572], [5.613, 5.114, 22.147], [4.203, 10.365, 21.66], [8.111, 3.867, 16.158], [4.97, 7.376, 17.176], [1.478, 6.86, 21.856], [1.803, 1.608, 23.667], [9.498, 1.616, 23.606], [0.483, 4.924, 20.069], [0.364, 5.111, 22.139], [0.886, 8.858, 16.278], [7.057, 8.615, 23.668], [1.802, 5.108, 23.669], [7.556, 10.382, 17.037], [5.359, 1.483, 20.012], [8.042, 2.063, 18.675], [1.318, 1.58, 18.047], [0.367, 8.609, 22.137], [4.199, 6.866, 21.662], [5.596, 5.072, 20.108], [0.077, 8.282, 19.856], [2.874, 1.483, 16.816], [8.397, 1.695, 16.552], [3.183, 2.432, 14.316], [1.687, 4.74, 18.497], [0.368, 1.61, 22.136], [7.058, 1.612, 23.667], [10.263, 1.321, 16.794], [5.278, 3.08, 17.706], [1.235, 8.443, 18.243], [9.425, 3.404, 19.558], [1.803, 8.612, 23.668], [4.845, 4.894, 15.415], [6.727, 6.863, 21.858], [1.48, 10.361, 21.851], [4.093, 2.867, 16.099], [7.447, 6.456, 16.158], [8.684, 5.297, 19.044], [9.496, 5.116, 23.613], [4.551, 3.465, 19.438], [9.498, 8.612, 23.608], [8.204, 6.862, 23.241], [4.198, 3.369, 21.662], [9.45, 6.864, 21.652], [7.056, 5.113, 23.67], [2.948, 3.359, 23.246], [8.204, 10.362, 23.238], [5.615, 1.613, 22.146], [9.454, 10.364, 21.652], [2.95, 10.36, 23.243], [1.958, 10.353, 18.776], [3.484, 6.14, 16.402], [6.832, 7.002, 18.889], [6.9, 0.35, 19.014], [2.95, 6.859, 23.246], [5.616, 8.614, 22.145], [3.908, 10.038, 19.543], [8.355, 1.508, 14.553], [2.58, 4.274, 16.539], [4.859, 6.891, 19.305], [5.348, 8.745, 20.134], [2.602, 7.054, 14.957], [5.23, 10.202, 18.077], [4.289, 10.25, 12.353], [2.096, 1.193, 12.288], [7.049, 4.598, 10.965], [7.103, 8.165, 17.304], [3.962, 9.837, 15.267], [0.21, 1.898, 19.845], [6.748, 4.959, 14.894], [0.512, 3.347, 14.593], [10.325, 5.908, 15.43], [5.849, 2.011, 15.169], [9.128, 7.539, 17.665], [9.13, 5.493, 16.978], [0.608, 7.59, 14.769], [9.544, 0.122, 12.324], [-0.016, 3.812, 17.753]]}, "run_times": ["melt and quench of 2 cells with the learned potential PET-MAD, 64 runs (162 atoms): 2,123 to 4,220 s each on 4 vCPUs (AMD EPYC, Intel Xeon).", "r²SCAN relaxation, 127 runs (162 atoms): 100 to 1,238 s each on 16 vCPUs (AMD EPYC, Intel Xeon).", "HSE06 single point, 4 runs (162 atoms): 411 to 592 s each on 16 vCPUs (AMD EPYC)."]}